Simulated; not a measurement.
{"formula": "Sn2(SO4)3", "space_group": "P-1", "property": "electric field gradients and quadrupole couplings", "method": {"name": "r²SCAN", "program": "dft", "known_error": "In our tests on 74 crystals, 83 quadrupole couplings of various elements lay typically 10% from the measured ones, and within 25% four times in five, though small ones can be far off."}, "notes": ["The gradients are for atoms at rest. Vzz is the tensor's principal value of largest size. A coupling is the size of eQVzz/h, for the isotope's tabulated quadrupole moment Q (Stone, IAEA, INDC(NDS)-0833, 2021). A site's number counts its element's sites in the structure's order.", "Spin–orbit coupling is left out, which can move the gradients at and beside Sn. In our tests it moved some heavy elements' by next to nothing, and Bi's in Bi₂Se₃ by over half.", "The remaining notes are on the crystal's structure and ground state.", "The gap in r²SCAN is typically 20 to 30% too narrow, by our tests."], "structure": {"cell": {"a": 4.866, "b": 8.196, "c": 12.192, "alpha": 89.03, "beta": 86.52, "gamma": 73.25}, "sites": [["Sn", "1a", 0, 0, 0], ["Sn", "1b", 0, 0, 0.5], ["Sn", "2i", 0.2101, 0.4787, 0.2439], ["S", "2i", 0.1388, 0.8433, 0.7501], ["S", "2i", 0.3689, 0.2855, 0.5146], ["S", "2i", 0.3654, 0.2787, 0.9579], ["O", "2i", 0.0436, 0.7011, 0.7125], ["O", "2i", 0.0585, 0.0676, 0.1566], ["O", "2i", 0.109, 0.9748, 0.6613], ["O", "2i", 0.1951, 0.3579, 0.6108], ["O", "2i", 0.2065, 0.3582, 0.0564], ["O", "2i", 0.2795, 0.1391, 0.4688], ["O", "2i", 0.2917, 0.1146, 0.9339], ["O", "2i", 0.3139, 0.7768, 0.0243], ["O", "2i", 0.3248, 0.7912, 0.4511], ["O", "2i", 0.3217, 0.3847, 0.8609], ["O", "2i", 0.3746, 0.4025, 0.4241], ["O", "2i", 0.4346, 0.7893, 0.7814]], "relaxed_in": "r²SCAN", "starting_structure": "a calculated one from the Open Quantum Materials Database"}, "values": {"sites": {"Sn1": {"Vzz_1e21_V_per_m2": 3.1, "asymmetry": 0.68}, "Sn2": {"Vzz_1e21_V_per_m2": 5.56, "asymmetry": 0.71}, "Sn3": {"Vzz_1e21_V_per_m2": -12.3, "asymmetry": 0.09}, "S1": {"Vzz_1e21_V_per_m2": -2.55, "asymmetry": 0.42, "isotope": "33S", "quadrupole_coupling_size_MHz": 4.27, "highest_NQR_line_MHz": 2.2}, "S2": {"Vzz_1e21_V_per_m2": -4.67, "asymmetry": 0.76, "isotope": "33S", "quadrupole_coupling_size_MHz": 7.83, "highest_NQR_line_MHz": 4.28}, "S3": {"Vzz_1e21_V_per_m2": -4.91, "asymmetry": 0.74, "isotope": "33S", "quadrupole_coupling_size_MHz": 8.24, "highest_NQR_line_MHz": 4.48}, "O1": {"Vzz_1e21_V_per_m2": 14.7, "asymmetry": 0.17, "Vzz_axis": "towards a neighbouring S", "isotope": "17O", "quadrupole_coupling_size_MHz": 9.12, "highest_NQR_line_MHz": 2.72}, "O2": {"Vzz_1e21_V_per_m2": 15.5, "asymmetry": 0.32, "Vzz_axis": "towards a neighbouring S", "isotope": "17O", "quadrupole_coupling_size_MHz": 9.58, "highest_NQR_line_MHz": 2.82}, "O3": {"Vzz_1e21_V_per_m2": 15.7, "asymmetry": 0.29, "Vzz_axis": "towards a neighbouring S", "isotope": "17O", "quadrupole_coupling_size_MHz": 9.7, "highest_NQR_line_MHz": 2.86}, "O4": {"Vzz_1e21_V_per_m2": 13.4, "asymmetry": 0.09, "Vzz_axis": "towards a neighbouring S", "isotope": "17O", "quadrupole_coupling_size_MHz": 8.3, "highest_NQR_line_MHz": 2.49}, "O5": {"Vzz_1e21_V_per_m2": 13.8, "asymmetry": 0.19, "Vzz_axis": "towards a neighbouring S", "isotope": "17O", "quadrupole_coupling_size_MHz": 8.51, "highest_NQR_line_MHz": 2.54}, "O6": {"Vzz_1e21_V_per_m2": 16.1, "asymmetry": 0.29, "Vzz_axis": "towards a neighbouring S", "isotope": "17O", "quadrupole_coupling_size_MHz": 9.99, "highest_NQR_line_MHz": 2.95}, "O7": {"Vzz_1e21_V_per_m2": 15.8, "asymmetry": 0.34, "Vzz_axis": "towards a neighbouring S", "isotope": "17O", "quadrupole_coupling_size_MHz": 9.77, "highest_NQR_line_MHz": 2.87}, "O8": {"Vzz_1e21_V_per_m2": 16.0, "asymmetry": 0.38, "Vzz_axis": "towards a neighbouring S", "isotope": "17O", "quadrupole_coupling_size_MHz": 9.9, "highest_NQR_line_MHz": 2.89}, "O9": {"Vzz_1e21_V_per_m2": 15.8, "asymmetry": 0.39, "Vzz_axis": "towards a neighbouring S", "isotope": "17O", "quadrupole_coupling_size_MHz": 9.8, "highest_NQR_line_MHz": 2.86}, "O10": {"Vzz_1e21_V_per_m2": 13.0, "asymmetry": 0.21, "Vzz_axis": "towards a neighbouring S", "isotope": "17O", "quadrupole_coupling_size_MHz": 8.02, "highest_NQR_line_MHz": 2.39}, "O11": {"Vzz_1e21_V_per_m2": 14.2, "asymmetry": 0.1, "Vzz_axis": "towards a neighbouring S", "isotope": "17O", "quadrupole_coupling_size_MHz": 8.77, "highest_NQR_line_MHz": 2.63}, "O12": {"Vzz_1e21_V_per_m2": 13.4, "asymmetry": 0.16, "Vzz_axis": "towards a neighbouring S", "isotope": "17O", "quadrupole_coupling_size_MHz": 8.29, "highest_NQR_line_MHz": 2.47}}}, "ground_state": {"method": "r²SCAN", "program": "dft", "energy_above_hull_meV_per_atom": 1, "magnetic_order": "none"}, "notes_on_the_results": {"notes": ["By Löwdin's projections, O6's p orbital along the axis of Vzz holds 1.42 electrons, and the two across it 1.82 each on average; O8's p orbital along the axis of Vzz holds 1.42 electrons, and the two across it 1.81 each on average; O9's p orbital along the axis of Vzz holds 1.41 electrons, and the two across it 1.81 each on average. These counts move charge from anions to cations, so they compare only between sites with like neighbours, and to about 0.03 electron. In our tests such counts followed large changes of a gradient, but not always those of about 10%."]}, "run_times": {"this_property": ["r²SCAN single point with electric field gradients (34 atoms, 96 k-points): 31 s on 16 vCPUs (AMD EPYC).", "r²SCAN single point (34 atoms, 96 k-points): 29 s on 16 vCPUs (AMD EPYC).", "Together these used 16 vCPU-minutes."]}}